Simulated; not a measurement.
{"series": "CH3C(CH2)NCCH3* → CH3CNC(CH2)CH2* + H*, on the clean faces of conductors", "what_changes": "the face", "about": "These values are gathered from the members' own records, and the series may have further members that aren't given here. A pair of members is compared in the methods that have both. The methods disagree on it if two put it in opposite orders, each by more than any stated margin, and it's otherwise too close to tell if one is within that margin. Signs are counted likewise. A percentage is null where the mean size is within the margin. Agreement between methods doesn't show that they're right.", "quantities": [{"quantity": "the reaction's energy, in eV", "methods_and_checks": ["Plane-wave PAW DFT. rev-vdW-DF2 made the structures and vibrations, from starts that learned potentials proposed, and r²SCAN+rVV10, optB88-vdW and RPBE are single points on those structures. optB88-vdW is close kin to rev-vdW-DF2, so their agreement shows little, and RPBE has no dispersion, so it binds large fragments too weakly. A star marks what is adsorbed. Each fragment is alone in its cell on a clean face, where a film that grows is crowded and rough. Energies are electronic, with no zero-point energy unless they say so. Against 9 binding energies of H, O and small molecules on Ru, Rh and Ir, derived from measurements, the mean absolute error was 0.33 eV (29% of the mean size) in rev-vdW-DF2, 0.49 (43%) in r²SCAN+rVV10, 0.33 (29%) in optB88-vdW and 0.29 (25%) in RPBE. In rev-vdW-DF2, all of them were too strong. RPBE's error is mostly that of NH₃ and two alkanes, which it binds too weakly or not at all. In rev-vdW-DF2, 7 differences between them of over 0.2 eV (0.61 on average) were 25% off, and 100% had the right sign. So rev-vdW-DF2 missed our pass mark (0.2 eV and 25%, with differences under 50% off and 85% right in sign). Trends between faces are barely tested. No measured case had a halogen, a precursor or a large ligand, or was on Mo or a compound."], "members": [{"member": "CoSi₂(110)", "note": "CH3C(CH2)NCCH3* moves distant atoms of the slab by up to 0.46 Å, so its energy may include a change of the face itself. CH3CNC(CH2)CH2* moves distant atoms of the slab by up to 0.48 Å, so its energy may include a change of the face itself.", "rev-vdW-DF2": 0.1, "r²SCAN+rVV10": -0.12, "optB88-vdW": 0.21, "RPBE": 0.32}, {"member": "θ-CuAl₂(001)", "rev-vdW-DF2": 0.21, "r²SCAN+rVV10": 0.34, "optB88-vdW": 0.14, "RPBE": 0.29}, {"member": "θ-CuAl₂(101)", "rev-vdW-DF2": 0.2, "r²SCAN+rVV10": 0.05, "optB88-vdW": 0.17, "RPBE": 0.21}], "agreement": {"margin": 0.05, "all methods but RPBE": {"on_each_member's_sign": {"agree": 1, "disagree": 1, "too_close_to_tell": 1}, "on_each_pair's_order": {"agree": 0, "disagree": 1, "too_close_to_tell": 2}}, "all methods": {"on_each_member's_sign": {"agree": 1, "disagree": 1, "too_close_to_tell": 1}, "on_each_pair's_order": {"agree": 0, "disagree": 2, "too_close_to_tell": 1}}, "r²SCAN+rVV10 against rev-vdW-DF2": {"on_each_member's_sign": {"agree": 1, "disagree": 1, "too_close_to_tell": 1}, "on_each_pair's_order": {"agree": 2, "disagree": 0, "too_close_to_tell": 1}, "mean_difference": -0.08, "mean_absolute_difference_as_percent_of_the_mean_size": 98.0, "mean_absolute_difference_in_changes_between_members_as_percent_of_their_mean_size": 318.2}, "optB88-vdW against rev-vdW-DF2": {"on_each_member's_sign": {"agree": 3, "disagree": 0}, "on_each_pair's_order": {"agree": 0, "disagree": 1, "too_close_to_tell": 2}, "mean_difference": 0.00333, "mean_absolute_difference_as_percent_of_the_mean_size": 41.2, "mean_absolute_difference_in_changes_between_members_as_percent_of_their_mean_size": 163.6}, "RPBE against rev-vdW-DF2": {"on_each_member's_sign": {"agree": 3, "disagree": 0}, "on_each_pair's_order": {"agree": 0, "disagree": 1, "too_close_to_tell": 2}, "mean_difference": 0.103, "mean_absolute_difference_as_percent_of_the_mean_size": 60.8, "mean_absolute_difference_in_changes_between_members_as_percent_of_their_mean_size": 190.9}}}, {"quantity": "the barrier, as the rise from the reactants to the highest of them, the top and the products, in eV", "methods_and_checks": ["Plane-wave PAW DFT. rev-vdW-DF2 made the structures and vibrations, from starts that learned potentials proposed, and r²SCAN+rVV10, optB88-vdW and RPBE are single points on those structures. optB88-vdW is close kin to rev-vdW-DF2, so their agreement shows little, and RPBE has no dispersion, so it binds large fragments too weakly. A star marks what is adsorbed. Each fragment is alone in its cell on a clean face, where a film that grows is crowded and rough. Energies are electronic, with no zero-point energy unless they say so. Against 15 barriers of small molecules on Ru, Rh, Ir and NiAl, derived from measurements (three are those of functionals that match molecular beams, one of them RPBE), the mean absolute error was 0.41 eV (46% of the mean size) in rev-vdW-DF2, 0.50 (55%) in r²SCAN+rVV10, 0.35 (39%) in optB88-vdW and 0.16 (18%) in RPBE. On average rev-vdW-DF2 put the 7 from the gas 0.56 eV (77%) too low, the 5 splittings on the surface 0.29 eV (31%) too low and the 3 recombinations 0.28 eV (22%) too high. In rev-vdW-DF2, 29 differences between them of over 0.2 eV (0.87 on average) were 58% off, and 86% had the right sign. So rev-vdW-DF2 missed our pass mark (0.2 eV and 25%, with differences under 50% off and 85% right in sign). RPBE met it. Trends between faces are barely tested. No measured case had a halogen, a precursor or a large ligand, or was on Mo or a silicide."], "members": [{"member": "CoSi₂(110)", "note": "CH3C(CH2)NCCH3* moves distant atoms of the slab by up to 0.46 Å, so its energy may include a change of the face itself. CH3CNC(CH2)CH2* moves distant atoms of the slab by up to 0.48 Å, so its energy may include a change of the face itself.", "rev-vdW-DF2": 0.63, "r²SCAN+rVV10": 0.45, "optB88-vdW": 0.82, "RPBE": 0.81}, {"member": "θ-CuAl₂(001)", "rev-vdW-DF2": 1.22, "r²SCAN+rVV10": 1.4, "optB88-vdW": 1.18, "RPBE": 1.32}, {"member": "θ-CuAl₂(101)", "rev-vdW-DF2": 1.02, "r²SCAN+rVV10": 1.04, "optB88-vdW": 1.05, "RPBE": 1.1}], "agreement": {"margin": 0.05, "all methods but RPBE": {"on_each_member's_sign": {"agree": 3, "disagree": 0}, "on_each_pair's_order": {"agree": 3, "disagree": 0}}, "all methods": {"on_each_member's_sign": {"agree": 3, "disagree": 0}, "on_each_pair's_order": {"agree": 3, "disagree": 0}}, "r²SCAN+rVV10 against rev-vdW-DF2": {"on_each_member's_sign": {"agree": 3, "disagree": 0}, "on_each_pair's_order": {"agree": 3, "disagree": 0}, "mean_difference": 0.00667, "mean_absolute_difference_as_percent_of_the_mean_size": 13.2, "mean_absolute_difference_in_changes_between_members_as_percent_of_their_mean_size": 61.0}, "optB88-vdW against rev-vdW-DF2": {"on_each_member's_sign": {"agree": 3, "disagree": 0}, "on_each_pair's_order": {"agree": 3, "disagree": 0}, "mean_difference": 0.06, "mean_absolute_difference_as_percent_of_the_mean_size": 9.1, "mean_absolute_difference_in_changes_between_members_as_percent_of_their_mean_size": 39.0}, "RPBE against rev-vdW-DF2": {"on_each_member's_sign": {"agree": 3, "disagree": 0}, "on_each_pair's_order": {"agree": 3, "disagree": 0}, "mean_difference": 0.12, "mean_absolute_difference_as_percent_of_the_mean_size": 12.5, "mean_absolute_difference_in_changes_between_members_as_percent_of_their_mean_size": 16.9}}}]}